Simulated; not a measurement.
{"material": "amorphous SiO₂/largely crystalline HfO₂ with an oxide layer of 75% Ba and 25% Tb", "family": "dipole layers between amorphous silica and largely crystalline hafnia", "design": {"dopant": "Tb", "codopant": "Ba", "share": 75}, "added_cations_1e14_per_cm2": {"Ba": 5.44, "Tb": 1.81}, "method": "Learned potentials made this structure. NEP89 quenched the two films, and PET-MAD relaxed them, and then, with every mass set to 25 u, melted the middle of the stack at 5000 K, held it at 3200 K for 4.5 ps, cooled it to 1400 K in 9 ps and then to 100 K, and relaxed it. r²SCAN in our DFT code at 500 eV (PAW, Γ point, dipole correction) then relaxed it for up to 12 steps, towards 0.12 eV/Å. Atoms tagged 0 stayed where the potentials put them, and those tagged 2 moved as one body. The undoped stacks' and crystalline oxides' values were calculated beforehand in our DFT code, with the same PAW files. A threshold shift is the vacuum step of a blank, which is the same stack with a layer of HfO₂, less this stack's. The learned potential is poor for open 4f shells, so it melted Y in place of Tb, and only the DFT relaxation tells the two apart. There Tb is trivalent, with its 4f electrons held in the core, so their levels are left out of the gap.", "check_against_measurements": "This method missed its check: for six elements, differences between mean shifts were 0.32 V off, where 0.25 was allowed and predicting no change gives 0.44. That supports a large change's direction, and not its size. The other quantities are unchecked. No measured shift was compared for Ba. No measured shift was compared for Tb.", "limits": "There is no silicon channel, gate metal or fixed charge, and the layer was put at the interface by hand. The potentials have no explicit long-range electrostatics. PET-MAD's energies favour large dipoles more than r²SCAN's do, so it probably exaggerates differences between layers. The slab's free faces can set its gap. The melt's height is fixed by an assumed volume for each oxide, which the added thickness mostly repeats.", "note": "This is one small glass. Its step scatters from glass to glass by 0.6 to 1.2 V, depending on the layer, so only the mean of many is a prediction. A state's shares are as our DFT code divides it among the atoms, and another division would give other shares.", "caution": "Some of these results are doubtful; see the notes after them.", "zero_of_the_shifts": "The blank only adds HfO₂ to HfO₂, which should shift nothing, yet its vacuum step lies 0.26 ± 0.05 V from that of the stack with no layer, for an unknown cause. So the zero of these shifts is unsure by about that much, and those from the blank were mostly more negative than the measured ones.", "threshold_shift_of_all_cells_V": {"mean": -1.059, "standard_error": 0.084, "cells": 127, "mean_from_the_stack_with_no_layer": -0.798}, "r2SCAN": {"vacuum_step_hafnia_less_silica_eV": -1.083, "slab_gap_eV": 4.091, "highest_filled_state_shares": {"O": 0.94, "Si": 0.0, "Hf": 0.05, "Ba": 0.0, "Tb": 0.0}, "lowest_empty_state_shares": {"O": 0.45, "Si": 0.0, "Hf": 0.54, "Ba": 0.01, "Tb": 0.0}, "threshold_shift_V": -0.008, "largest_force_left_eV_per_angstrom": 0.105, "dopants": {"Ba": {"effective_coordination_number": 5.35, "oxygen_bond_angstrom": 2.68, "share_of_its_oxygens_on_Si": 0.46, "share_of_its_oxygens_on_Hf": 0.61}, "Tb": {"effective_coordination_number": 5.15, "oxygen_bond_angstrom": 2.265, "share_of_its_oxygens_on_Si": 0.45, "share_of_its_oxygens_on_Hf": 0.55}}, "Si_O_Si_bridges": 43, "oxygens_on_one_Si": 10, "O_O_bonds": 0}, "structure_from_the_learned_potentials": {"cell_angstrom": [10.5, 10.5, 30.0], "elements": "O O O Si O O Si Si O O O O O O Si O O Si Si O O O Si O O Si Si Si Si O O O Si Si O O O O O O O O O Si O Si O O O O O O Si Si Si O Si O Si O Si O O Si O Si Si O O O O O O O Hf Hf O O O Hf O O O Hf O Hf Hf O O O O Hf O Hf O O Hf O Hf O Hf O O Hf O Hf O O O O O O Hf O O O O Hf Hf Hf O O O O O Hf O Hf O O O Hf Hf Hf O O Hf O Hf O O O O O Ba O Ba Ba O O Ba Ba O O O O Tb Ba Tb O O", "tags": "01010100010011000111100111110000001010000111001100110011100000001111001121211112211112222111111121111222212212222111221122211112121121122122112111111111111111111", "positions_angstrom": [[1.491, 1.993, 8.95], [2.646, 3.668, 10.665], [9.067, 2.102, 5.444], [6.671, 9.668, 15.406], [9.126, 8.83, 7.602], [2.74, 5.6, 12.43], [10.117, 4.784, 8.326], [3.852, 3.66, 6.613], [1.049, 8.034, 7.669], [7.095, 8.127, 15.009], [8.272, 7.332, 5.602], [5.706, 0.946, 8.171], [7.207, 2.114, 9.997], [0.04, 10.205, 9.062], [5.2, 6.271, 7.228], [8.322, 10.027, 5.407], [3.523, 3.583, 8.173], [0.917, 0.768, 9.906], [2.195, 4.074, 12.163], [0.558, 4.259, 12.339], [9.123, 8.895, 11.782], [2.605, 4.09, 5.701], [10.39, 8.672, 8.604], [2.105, 10.187, 10.375], [9.156, 6.118, 11.772], [7.553, 2.293, 11.591], [7.802, 9.888, 11.461], [9.736, 4.587, 11.459], [1.323, 4.971, 6.075], [8.034, 4.657, 5.798], [4.728, 7.453, 6.222], [4.507, 6.543, 8.675], [7.152, 0.854, 8.922], [3.943, 8.838, 6.518], [2.807, 7.293, 10.452], [4.949, 4.838, 6.523], [10.134, 4.626, 9.906], [9.481, 3.463, 7.622], [6.614, 1.457, 5.725], [8.233, 0.871, 7.703], [0.058, 4.29, 5.336], [7.516, 10.065, 9.852], [3.696, 0.359, 12.306], [3.849, 7.942, 9.38], [1.112, 4.947, 7.704], [1.286, 8.006, 6.056], [5.527, 10.489, 14.606], [3.896, 1.474, 9.937], [4.82, 10.1, 6.091], [6.773, 6.34, 7.489], [0.281, 1.344, 11.223], [10.155, 7.612, 9.794], [9.26, 3.594, 6.005], [5.319, 1.043, 6.581], [2.914, 2.687, 9.394], [3.171, 8.058, 13.121], [3.655, 0.04, 10.735], [9.29, 6.03, 7.686], [9.034, 8.709, 5.977], [0.013, 8.662, 5.328], [8.076, 6.075, 6.605], [2.578, 8.879, 5.668], [1.52, 6.485, 5.578], [8.101, 0.973, 6.08], [6.578, 9.248, 12.177], [2.41, 7.163, 12.054], [9.889, 7.523, 11.369], [0.804, 7.541, 12.17], [3.565, 8.89, 8.097], [4.25, 2.17, 6.185], [4.508, 9.163, 10.321], [6.337, 2.651, 12.606], [6.912, 5.392, 23.966], [0.197, 0.259, 18.59], [4.2, 5.63, 24.066], [4.511, 7.211, 20.865], [0.749, 0.551, 15.531], [9.595, 2.473, 16.703], [9.123, 5.261, 16.329], [4.316, 1.727, 24.105], [8.224, 0.278, 24.108], [2.09, 0.723, 20.559], [8.568, 5.81, 19.051], [8.546, 7.305, 20.428], [2.323, 1.931, 17.97], [6.981, 7.32, 23.279], [1.418, 3.586, 22.496], [5.278, 7.342, 24.498], [10.497, 3.51, 24.085], [7.844, 0.768, 18.284], [1.996, 3.629, 20.541], [0.914, 2.088, 19.477], [9.481, 2.655, 19.579], [9.712, 0.414, 16.791], [8.238, 1.443, 21.748], [4.302, 5.942, 19.34], [9.574, 9.1, 23.901], [2.505, 6.606, 21.015], [2.263, 5.276, 19.218], [1.597, 6.839, 18.18], [7.592, 2.074, 19.864], [8.04, 8.078, 24.672], [8.327, 6.202, 22.134], [9.19, 5.129, 23.659], [5.707, 1.976, 22.672], [3.643, 10.257, 19.771], [2.73, 2.136, 23.023], [4.91, 5.417, 22.251], [9.916, 8.72, 17.016], [2.346, 5.042, 23.502], [2.994, 0.019, 24.265], [8.499, 9.033, 22.19], [6.402, 3.898, 22.517], [6.315, 6.011, 17.361], [3.399, 9.361, 21.812], [7.192, 3.921, 20.771], [10.273, 6.789, 24.145], [4.189, 8.956, 23.735], [6.309, 5.08, 19.141], [6.517, 9.865, 18.72], [4.647, 3.677, 24.58], [5.508, 0.037, 24.225], [8.035, 3.317, 23.564], [7.377, 3.491, 18.16], [5.92, 9.308, 16.861], [9.3, 4.179, 17.994], [5.134, 3.404, 19.321], [9.401, 1.821, 23.442], [4.698, 0.731, 18.396], [0.222, 0.372, 24.052], [6.299, 0.392, 20.498], [4.128, 2.753, 17.783], [6.844, 0.137, 22.599], [0.664, 8.62, 18.566], [4.878, 8.651, 19.513], [2.893, 7.37, 23.961], [1.703, 0.24, 22.532], [6.444, 6.678, 20.537], [1.309, 6.847, 22.754], [5.814, 8.791, 22.332], [0.358, 1.838, 21.925], [0.135, 5.192, 22.118], [0.851, 8.816, 22.868], [0.762, 4.081, 18.393], [5.675, 7.322, 12.927], [3.216, 4.546, 17.493], [7.332, 2.828, 15.546], [1.339, 3.485, 15.73], [8.58, 3.542, 11.817], [7.835, 8.415, 18.891], [3.226, 10.478, 16.177], [0.859, 10.303, 13.012], [8.183, 0.86, 12.082], [2.572, 9.343, 18.405], [2.761, 3.106, 13.321], [4.545, 2.401, 15.83], [8.146, 7.152, 16.846], [4.135, 7.1, 17.049], [4.635, 1.783, 13.534], [8.003, 0.114, 15.607], [10.406, 7.926, 20.232]]}, "structure_after_r2SCAN": {"cell_angstrom": [10.5, 10.5, 30.0], "elements": "O O O Si O O Si Si O O O O O O Si O O Si Si O O O Si O O Si Si Si Si O O O Si Si O O O O O O O O O Si O Si O O O O O O Si Si Si O Si O Si O Si O O Si O Si Si O O O O O O O Hf Hf O O O Hf O O O Hf O Hf Hf O O O O Hf O Hf O O Hf O Hf O Hf O O Hf O Hf O O O O O O Hf O O O O Hf Hf Hf O O O O O Hf O Hf O O O Hf Hf Hf O O Hf O Hf O O O O O Ba O Ba Ba O O Ba Ba O O O O Tb Ba Tb O O", "tags": "01010100010011000111100111110000001010000111001100110011100000001111001121211112211112222111111121111222212212222111221122211112121121122122112111111111111111111", "positions_angstrom": [[1.491, 1.993, 8.95], [2.622, 3.715, 10.617], [9.067, 2.102, 5.444], [6.738, 9.65, 15.199], [9.126, 8.83, 7.602], [2.742, 5.598, 12.414], [10.117, 4.784, 8.326], [3.852, 3.66, 6.613], [1.049, 8.034, 7.669], [7.118, 8.101, 14.796], [8.272, 7.332, 5.602], [5.706, 0.946, 8.171], [7.234, 2.141, 9.949], [0.022, 10.209, 9.047], [5.2, 6.271, 7.228], [8.322, 10.027, 5.407], [3.523, 3.583, 8.173], [0.9, 0.769, 9.888], [2.178, 4.09, 12.119], [0.55, 4.282, 12.329], [9.159, 8.936, 11.769], [2.605, 4.09, 5.701], [10.39, 8.672, 8.604], [2.092, 10.184, 10.324], [9.172, 6.151, 11.774], [7.562, 2.321, 11.539], [7.812, 9.899, 11.457], [9.736, 4.62, 11.451], [1.323, 4.971, 6.075], [8.034, 4.657, 5.798], [4.728, 7.453, 6.222], [4.507, 6.543, 8.675], [7.152, 0.854, 8.922], [3.943, 8.838, 6.518], [2.812, 7.302, 10.457], [4.949, 4.838, 6.523], [10.137, 4.651, 9.902], [9.481, 3.463, 7.622], [6.614, 1.457, 5.725], [8.233, 0.871, 7.703], [0.058, 4.29, 5.336], [7.517, 10.074, 9.849], [3.623, 0.304, 12.304], [3.848, 7.943, 9.379], [1.112, 4.947, 7.704], [1.286, 8.006, 6.056], [5.65, 10.596, 14.458], [3.888, 1.488, 9.972], [4.82, 10.1, 6.091], [6.773, 6.34, 7.489], [0.266, 1.358, 11.197], [10.172, 7.618, 9.799], [9.26, 3.594, 6.005], [5.319, 1.043, 6.581], [2.906, 2.69, 9.39], [3.239, 8.015, 13.13], [3.627, 0.027, 10.729], [9.29, 6.03, 7.686], [9.034, 8.709, 5.977], [0.013, 8.662, 5.328], [8.076, 6.075, 6.605], [2.578, 8.879, 5.668], [1.52, 6.485, 5.578], [8.101, 0.973, 6.08], [6.597, 9.229, 12.151], [2.435, 7.166, 12.061], [9.916, 7.554, 11.376], [0.833, 7.564, 12.174], [3.565, 8.89, 8.097], [4.25, 2.17, 6.185], [4.504, 9.169, 10.311], [6.323, 2.722, 12.495], [6.929, 5.412, 23.751], [0.213, 0.261, 18.455], [4.216, 5.649, 23.851], [4.537, 7.232, 20.644], [0.81, 0.576, 15.426], [9.608, 2.454, 16.536], [9.135, 5.23, 16.125], [4.333, 1.746, 23.89], [8.24, 0.297, 23.893], [2.147, 0.772, 20.357], [8.575, 5.825, 18.828], [8.564, 7.31, 20.215], [2.314, 1.968, 17.765], [6.998, 7.339, 23.065], [1.434, 3.605, 22.282], [5.295, 7.362, 24.284], [10.514, 3.529, 23.87], [7.866, 0.768, 18.067], [2.031, 3.654, 20.338], [0.937, 2.12, 19.296], [9.495, 2.656, 19.372], [9.755, 0.4, 16.659], [8.253, 1.457, 21.537], [4.321, 5.985, 19.112], [9.591, 9.119, 23.686], [2.529, 6.628, 20.799], [2.285, 5.304, 19.018], [1.645, 6.874, 17.969], [7.618, 2.074, 19.661], [8.057, 8.097, 24.458], [8.344, 6.222, 21.92], [9.207, 5.149, 23.445], [5.724, 1.996, 22.458], [3.701, 10.3, 19.592], [2.747, 2.155, 22.809], [4.927, 5.436, 22.036], [9.975, 8.714, 16.858], [2.362, 5.061, 23.288], [3.011, 0.038, 24.05], [8.516, 9.052, 21.976], [6.418, 3.917, 22.303], [6.322, 6.012, 17.144], [3.414, 9.392, 21.602], [7.19, 3.92, 20.55], [10.29, 6.809, 23.931], [4.206, 8.976, 23.52], [6.305, 5.097, 18.932], [6.534, 9.868, 18.497], [4.664, 3.696, 24.365], [5.524, 0.056, 24.011], [8.052, 3.336, 23.349], [7.369, 3.485, 17.969], [5.963, 9.293, 16.64], [9.299, 4.18, 17.807], [5.084, 3.469, 19.124], [9.418, 1.841, 23.228], [4.72, 0.761, 18.166], [0.239, 0.391, 23.838], [6.296, 0.407, 20.274], [4.113, 2.784, 17.586], [6.86, 0.156, 22.385], [0.717, 8.635, 18.407], [4.913, 8.677, 19.304], [2.91, 7.389, 23.746], [1.72, 0.259, 22.317], [6.465, 6.694, 20.324], [1.326, 6.866, 22.539], [5.831, 8.81, 22.117], [0.373, 1.861, 21.702], [0.149, 5.208, 21.897], [0.868, 8.835, 22.654], [0.758, 4.124, 18.219], [5.712, 7.232, 12.788], [3.205, 4.574, 17.279], [7.338, 2.692, 15.423], [1.303, 3.483, 15.569], [8.588, 3.566, 11.788], [7.853, 8.425, 18.684], [3.296, 10.471, 16.007], [0.862, 10.314, 12.99], [8.162, 0.888, 12.06], [2.61, 9.382, 18.238], [2.736, 3.092, 13.24], [4.55, 2.439, 15.647], [8.188, 7.145, 16.655], [4.136, 7.092, 16.808], [4.63, 1.817, 13.421], [8.109, 0.033, 15.419], [10.438, 7.893, 20.043]]}, "notes_on_the_results": {"known_limit": "Where our DFT code holds a lanthanide's 4f shell in the core, it uses pslibrary's PAW files with an added f projector. That projector was set by agreement with VASP, so a repeat in VASP isn't wholly independent. "}, "run_times": ["melt and quench of 2 cells with the learned potential PET-MAD, 64 runs (161 atoms): 2,252 to 5,806 s each on 4 vCPUs (AMD EPYC, Intel Xeon).", "r²SCAN relaxation in our DFT code, 127 runs (161 atoms): 147 to 1,047 s each on 16 vCPUs (AMD EPYC, Intel Xeon).", "HSE06 single point in our DFT code, 4 runs (161 atoms): 501 to 868 s each on 16 vCPUs (AMD EPYC, Intel Xeon)."]}